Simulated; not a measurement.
{"formula": "Ag5IF4", "space_group": "C2/m", "property": "orbital make-up of the electronic states", "method": {"name": "r²SCAN, with Löwdin's projections of the states", "program": "our DFT code", "known_error": "In our tests on 61 crystals, our DFT code and VASP agreed within 0.05 eV on a centre and 1 point on a share nine times in ten, but another choice of orbitals often changes a share by 10 to 60% of itself, and typically moves a centre by 0.1 eV, or by 0.3 for an early metal's d and 0.7 for a metal's p."}, "notes": ["Our DFT code projects the states on free atoms' orbitals, made orthogonal by Löwdin's method, and our own script averages over energy, so counts and shares are approximate.", "A shell's centre is the mean energy of the middle 80% of its filled states, over all its element's atoms, and its marks are the means around their 10% and 90% points. Its count includes its share of the bonds, so a formally empty shell has one too.", "What a shell has below the lowest energy that is counted, as in the 2s bands of N, O and F, is left out, so its count can be short.", "Energies are from the valence-band top, and states are counted down to −12 eV. A shell may have gaps between its marks, so its centre is a mean and needn't be a level. Weight in a distant band can pull a mark far out, and the centre too.", "The shares of the highest filled and the lowest empty state are means over any states that are degenerate with them. Those within 0.3 eV can differ, since a flatter band nearby can outweigh that state.", "These states are calculated without spin–orbit coupling, which would split I 5p.", "The remaining notes are on the crystal's structure and ground state.", "r²SCAN puts Cu's and Ag's filled d levels too high, so such a compound's gap is typically 1 to 2 eV too narrow, and can close."], "caution": "Some of these results are doubtful; see the notes after them.", "values": {"filled_shells": {"Ag 4d": {"electrons_per_atom": 9.9, "centre_eV": -2.24, "lower_mark_eV": -4.2, "upper_mark_eV": -1.1}, "I 5p": {"electrons_per_atom": 5.3, "centre_eV": -3.05, "lower_mark_eV": -5.1, "upper_mark_eV": -0.4}, "F 2p": {"electrons_per_atom": 5.7, "centre_eV": -3.91, "lower_mark_eV": -5.1, "upper_mark_eV": -1.3}}, "shares_within_0.3_eV_of_the_valence_band_top_percent": {"Ag 4d": 50, "I 5p": 29, "F 2p": 19, "the rest": 3}, "shares_within_0.3_eV_of_the_conduction_band_bottom_percent": {"Ag 4d": 11, "I 5p": 5, "F 2p": 4, "the rest": 80}, "shares_of_the_highest_filled_state_percent": {"I 5p": 56, "Ag 4d": 36, "F 2p": 8}, "shares_of_the_lowest_empty_state_percent": {"Ag 4d": 12, "F 2p": 2, "the rest": 85}}, "structure": {"cell": {"a": 9.719, "b": 4.046, "c": 9.72, "beta": 119.98}, "sites": [["Ag", "2a", 0, 0, 0], ["Ag", "4i", 0.2094, 0, 0.8373], ["Ag", "4i", 0.3594, 0, 0.626], ["I", "2c", 0, 0, 0.5], ["F", "4i", 0.173, 0, 0.2561], ["F", "4i", 0.3985, 0, 0.1086]], "relaxed_in": "r²SCAN", "starting_structure": "a calculated one from the Alexandria database"}, "ground_state": {"method": "r²SCAN", "program": "our DFT code", "energy_above_hull_meV_per_atom": 10, "magnetic_order": "none"}, "notes_on_the_results": {"notes": ["The rest of the states lies in shells that aren't named, such as most elements' outer s, or in no orbital, as between the atoms. At the conduction-band bottom it is so large that the named shells are a poor description. Most metals' empty p shells aren't projected on, so their neighbours' counts and shares take in part of that weight."]}, "run_times": {"this_property": ["Our DFT code, r²SCAN single point with density of states (10 atoms, 8×8×8 k-mesh, 15×15×15 k-mesh for the density of states): 47 s on 16 vCPUs (AMD EPYC)."]}}